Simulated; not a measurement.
{"formula": "MgO", "space_group": "Fm-3m", "property": "a dopant's or impurity's charge states, levels and formation energy", "of": {"defect": "interstitial H"}, "series": ["Guests between the atoms in MgO (Fm-3m)", "H between the atoms in different crystals"], "results": {"r²SCAN": {"method": {"name": "r²SCAN supercell at one k-point, searched from several starting structures in PBEsol, corrected for its size, and set against HSE06's band edges, with the energies of the states that are stable or nearly so from a larger supercell of 160 atoms", "program": "VASP 6.6.1 for the supercells and the alignment of the band edges, and our DFT code for the host's permittivities, gap in HSE06 and competing phases, with our own scripts for the search, the relaxations and the size correction", "known_error": "As it's run here, 10 levels of interstitial hydrogen were 0.07 eV from measured ones on average, or 25% of their mean depth, and mostly too deep. The tests of the method as it's run here weren't blind: the calculation, and our rules for which values count, were refined after results on those cases had been seen, though nothing was fitted to them. With earlier builds and no larger supercell, a blind test passed our mark on hydrogen in eight semiconductors, whose depths were 0.07 eV from measured ones on average (17% of the mean depth). In wide gaps hydrogen came out deep where a shallow state is also seen. Formation energies were checked only for 8 interstitial 3d metals in Si, and were 0.43 eV (16%) from measured ones on average, and mostly too low.", "formation_energies": "They are VASP's, all lowered by 0.05 eV, which is our DFT code's difference from it on single points at a charge of +1, each with its own elements. That is because VASP's PAW files here are lighter."}, "values": {"host_band_gap_in_HSE06_eV": 6.54, "stable_charges": [1, -1], "transition_levels": [{"charges": "+1/-1", "above_valence_band_eV": 4.82, "below_conduction_band_eV": 1.71}], "formation_energy_with_fermi_level_at_valence_band_top_eV": {"+1": -0.66, "0": 4.63, "-1": 8.98}, "formation_energy_with_fermi_level_in_mid_gap_eV": 2.6, "growth_for_these_energies": {"favours_the_defect": "most", "chemical_potentials_from_elements_at_0_K_eV": {"H": -0.71}, "in_equilibrium_with": ["H₂ gas at 1000 K and 1 bar"]}}, "bader_charges": {"method": "Bader's partition of r²SCAN's density in our DFT code, on VASP's structures and spins, in units of e. They are usually much smaller than formal charges.", "by_the_cell's_charge": {"+1": {"guest": 0.5, "nearest_neighbours": [{"element": "O", "count": 1, "mean_charge": -1.48, "in_the_perfect_crystal": -1.74}]}, "−1": {"guest": -0.83, "nearest_neighbours": [{"element": "Mg", "count": 4, "mean_charge": 1.74, "in_the_perfect_crystal": 1.74}, {"element": "O", "count": 4, "mean_charge": -1.73, "in_the_perfect_crystal": -1.74}]}}}, "second_code": {"method": "Our DFT code repeated the stable states in r²SCAN as single points on VASP's structures and spins, with its own PAW files and its own energies of the elements. It then searched each for a lower electronic state, with the spin free and the atoms held. The structures, the band edges, any change in a larger supercell and any hydrogen-like estimate are taken from the first calculation, so those aren't checked.", "levels_above_valence_band": {"(+1/−1)": {"VASP_eV": 4.82, "dft_eV": 4.85, "difference_as_percent_of_the_gap": 0.4}}, "formation_energy_from_the_elements_in_mid_gap": {"VASP_eV": 1.95, "dft_eV": 1.9, "difference_as_percent": -2.7}, "search_by_charge": {"+1": "It found no state more than 0.05 eV lower.", "−1": "It found no state more than 0.05 eV lower."}}}, "HSE06": {"method": {"name": "HSE06 supercell at one k-point, with the atoms relaxed from where r²SCAN left them after a search in PBEsol, and corrected for its size, with r²SCAN's changes of energy in a larger supercell of 160 atoms", "program": "Our DFT code, after the semilocal runs in VASP 6.6.1, with our own scripts for the search, the relaxations and the size correction", "known_error": "As it's run here, 10 levels of interstitial hydrogen were 0.06 eV from measured ones on average, or 23% of their mean depth. The tests of the method as it's run here weren't blind: the calculation, and our rules for which values count, were refined after results on those cases had been seen, though nothing was fitted to them. With an earlier build of VASP, no larger supercell and the atoms held, a blind test passed our mark on hydrogen in eight semiconductors, whose depths were 0.09 eV from measured ones on average (20% of the mean depth). In wide gaps hydrogen came out deep where a shallow state is also seen."}, "values": {"host_band_gap_eV": 6.54, "stable_charges": [1, -1], "transition_levels": [{"charges": "+1/-1", "above_valence_band_eV": 4.84, "below_conduction_band_eV": 1.7}]}}, "DD-RSH-CAM": {"method": {"name": "DD-RSH-CAM supercell at one k-point, with the atoms relaxed from where r²SCAN left them after a search in PBEsol, and corrected for its size, with r²SCAN's changes of energy in a larger supercell of 160 atoms", "program": "Our DFT code, after the semilocal runs in VASP 6.6.1, with our own scripts for the search, the relaxations and the size correction", "known_error": "As it's run here, 10 levels of interstitial hydrogen were 0.18 eV from measured ones on average, or 67% of their mean depth, and mostly too deep. We count that as a miss. The tests of the method as it's run here weren't blind: the calculation, and our rules for which values count, were refined after results on those cases had been seen, though nothing was fitted to them. With an earlier build of VASP, no larger supercell and the atoms held, a blind test passed our mark on hydrogen in eight semiconductors, whose depths were 0.13 eV from measured ones on average (29% of the mean depth). In wide gaps hydrogen came out deep where a shallow state is also seen."}, "values": {"host_band_gap_eV": 8.53, "stable_charges": [1, -1], "transition_levels": [{"charges": "+1/-1", "above_valence_band_eV": 6.26, "below_conduction_band_eV": 2.27}]}}}, "formation_energy_from_the_elements_in_mid_gap": {"about": "The guest comes from its element at 0 K, and any atom that it replaces returns to its own, so no compound limits their chemical potentials. The Fermi level is in the middle of HSE06's gap, and each method has its own lowest charge there. The elements have r²SCAN's structures and magnetic orders in each method, but for weak moments and moves worth under 0.05 eV, and any change that r²SCAN found in a larger supercell is added in each. Unless it's noted otherwise, the r²SCAN and rev-vdW-DF2 values are VASP's, shifted by our DFT code's difference from it on single points in r²SCAN. The HSE06 value comes from the same code and supercells as its levels, with no dispersion forces. The rev-vdW-DF2 value comes from single points in VASP on r²SCAN's structures and spins, at each charge within 0.5 eV of the lowest in r²SCAN. HSE06's and rev-vdW-DF2's formation energies haven't been checked against measurements.", "r²SCAN": {"program": "VASP, shifted towards our DFT code", "charge": 1, "energy_eV": 1.9}, "HSE06": {"program": "our DFT code", "charge": 1, "energy_eV": 1.84, "by_charge_with_fermi_level_at_valence_band_top_eV": {"+1": -1.43, "−1": 8.25}}, "rev-vdW-DF2": {"program": "VASP, shifted towards our DFT code", "charge": 1, "energy_eV": 1.95}, "agreement": {"on_the_sign": "they agree", "spread_eV": 0.11, "spread_as_percent_of_the_mean_size": 6}}, "explaining_quantities": {"about": "These are for the first supercell, and the charges that came out stable, except those whose energy is only an estimate. Each functional relaxes from the last one's structure, and stops once it's predicted to gain under 8 meV more (16 in r²SCAN, after its first step), so distances may be a few hundredths of an Å off its own minimum, or still the last one's. One k-point can split bonds that should be equal, by as much as 6% for a soft centre in a narrow gap, and so a splitting of that size doesn't show a real distortion. A guest's move off its site may be false too. Orbitals are Kohn–Sham ones at the supercell's one k-point, which misses the band edges, and count from that functional's own valence-band top with no correction for the cell's charge, so they aren't transition levels. The nearest atoms needn't all be bonded.", "host_band_edges_on_r²SCAN's_structure_with_the_mean_potentials_aligned": {"r²SCAN": {"valence_band_top_eV": 0.0, "conduction_band_bottom_eV": 5.66}, "HSE06": {"valence_band_top_eV": -0.84, "conduction_band_bottom_eV": 5.7}}, "host_static_permittivity_in_r²SCAN_principal_values": [9.8, 9.8, 9.8], "r²SCAN": {"moments_and_shares": "within VASP's atomic spheres", "by_charge": {"+1": {"nearest_atoms_Å": {"O": [0.96], "Mg": [1.92, 1.92, 1.93]}, "largest_move_of_a_host_atom_Å": 0.2, "the_cell's_moment_μB": 0, "highest_filled_orbital": {"eV": -0.19, "percent_on_the_guest": 0}, "lowest_empty_orbital": {"eV": 6.14, "percent_on_the_guest": 2}}, "-1": {"nearest_atoms_Å": {"Mg": [1.74, 1.75, 1.76, 1.76], "O": [2.09, 2.09, 2.1, 2.11]}, "largest_move_of_a_host_atom_Å": 0.28, "the_cell's_moment_μB": 0, "highest_filled_orbital": {"eV": 2.59, "percent_on_the_guest": 29}, "lowest_empty_orbital": {"eV": 6.54, "percent_on_the_guest": 1}}}}, "HSE06": {"moments_and_shares": "Hirshfeld's and Voronoi's, in our DFT code", "by_charge": {"+1": {"nearest_atoms_Å": {"O": [0.97], "Mg": [1.93, 1.93, 1.94]}, "largest_move_of_a_host_atom_Å": 0.2, "the_cell's_moment_μB": 0, "highest_filled_orbital": {"eV": -0.2, "percent_on_the_guest": 0}, "lowest_empty_orbital": {"eV": 7.08, "percent_on_the_guest": 3}}, "-1": {"nearest_atoms_Å": {"Mg": [1.77, 1.77, 1.77, 1.77], "O": [2.08, 2.08, 2.09, 2.1]}, "largest_move_of_a_host_atom_Å": 0.27, "the_cell's_moment_μB": 0, "highest_filled_orbital": {"eV": 2.89, "percent_on_the_guest": 38}, "lowest_empty_orbital": {"eV": 7.45, "percent_on_the_guest": 1}}}}, "DD-RSH-CAM": {"moments_and_shares": "Hirshfeld's and Voronoi's, in our DFT code", "by_charge": {"+1": {"nearest_atoms_Å": {"O": [0.95], "Mg": [1.94, 1.94, 1.94]}, "largest_move_of_a_host_atom_Å": 0.2, "the_cell's_moment_μB": 0, "highest_filled_orbital": {"eV": -0.21, "percent_on_the_guest": 0}, "lowest_empty_orbital": {"eV": 9.13, "percent_on_the_guest": 3}}, "-1": {"nearest_atoms_Å": {"Mg": [1.77, 1.77, 1.78, 1.78], "O": [2.09, 2.09, 2.1, 2.1]}, "largest_move_of_a_host_atom_Å": 0.28, "the_cell's_moment_μB": 0, "highest_filled_orbital": {"eV": 3.07, "percent_on_the_guest": 40}, "lowest_empty_orbital": {"eV": 9.48, "percent_on_the_guest": 1}}}}}, "structure": {"host": {"relaxed_in": "r²SCAN", "relaxed_by": "our DFT code", "cell": {"a": 4.204}, "sites": [["Mg", "4a", 0, 0, 0], ["O", "4b", 0.5, 0.5, 0.5]], "starting_structure": "a measured one from the Crystallography Open Database"}, "defect_in_r²SCAN": {"supercell_vectors_Å": [[-6.306, 4.204, 6.306], [-6.306, -6.306, 4.204], [6.306, 4.204, 6.306]], "the_16_nearest_atoms_from_the_guest_by_charge_Å": {"+1": [["O", -0.56, 0.55, 0.57], ["Mg", -0.62, 0.62, -1.71], ["Mg", 1.71, 0.62, 0.63], ["Mg", -0.62, -1.71, 0.63], ["O", 1.49, 0.56, -1.48], ["O", -0.57, -1.5, -1.49], ["O", 1.5, -1.5, 0.58], ["Mg", 1.53, -1.53, -1.52], ["Mg", -0.56, 2.73, 0.56], ["Mg", -0.56, 0.55, 2.74], ["Mg", -2.74, 0.55, 0.56], ["O", -0.57, 2.66, -1.53], ["O", 1.54, 2.66, 0.58], ["O", -2.66, 0.57, -1.53], ["O", -2.66, -1.55, 0.58], ["O", 1.54, 0.56, 2.67]], "-1": [["Mg", 1.0, -1.0, 1.01], ["Mg", 1.0, 1.01, -1.01], ["Mg", -1.03, -1.01, -1.01], ["Mg", -1.03, 1.02, 1.01], ["O", 1.2, -1.2, -1.21], ["O", 1.2, 1.21, 1.21], ["O", -1.22, -1.21, 1.21], ["O", -1.23, 1.22, -1.21], ["O", 3.14, -1.04, 1.05], ["O", 1.03, -3.14, 1.05], ["O", 3.14, 1.05, -1.05], ["O", 1.03, -1.03, 3.15], ["O", -1.05, -1.04, -3.14], ["O", 1.03, 3.15, -1.05], ["O", 1.03, 1.04, -3.15], ["O", -1.05, -3.15, -1.04]]}}}, "notes": {"on all the methods": ["Charges from +1 to −1 were calculated, in a supercell of 78 atoms whose images lie 9.9 Å apart. There, at one mean-value k-point, away from Γ, VASP relaxed 33 defect structures with PBEsol, and then, with r²SCAN, the best at each charge that the defect held. A relaxation stops, often at its first step in the second functional, once it is predicted to gain under 4 meV more in the first or 8 meV in the second (16 after its first step), and that gain is counted. One that runs out of steps may have up to 50 meV left. The size correction (after Kumagai and Oba) uses a static permittivity of 9.8. Of the structures in PBEsol, 20 began from random places, at charges of +1, 0 and −1. Where PBEsol left other forms near the best there, the lowest few were relaxed in r²SCAN too. Last, four in PBEsol began from the best structure of a nearby charge. That stage found no clearly lower state that is counted.", "Only the nearest neighbours are listed, so longer bonds may be left out.", "Every value leaves out spin–orbit coupling, which in r²SCAN hardly changes the host's gap.", "The host was relaxed with its symmetry kept. On a coarser k-mesh that both codes took, VASP's gap with the supercell's PAW files differs from our DFT code's in HSE06 by −0.033 eV (−0.5%), and in DD-RSH-CAM by −0.105 eV (−1.2%). The conduction-band bottom is set by our DFT code's gap, so depths below it from VASP's cells would change by as much against VASP's own.", "DD-RSH-CAM's share of exact exchange comes from the electronic permittivity in r²SCAN, and wasn't made self-consistent. Fitted to the screening in the random-phase approximation on r²SCAN's bands, its inverse range is 1.47 Å⁻¹.", "The search can still miss a lower structure. In 91 settled defects of a random sample, twelve further random starting structures at each charge that they held lowered the least energy at some Fermi level by over 0.1 eV in 11, in r²SCAN's first supercell. The median of those falls was 0.4 eV (17% of the gap), and the largest 1.9 eV. Counting unstable charges too, 27 of 424 states fell by over 0.1 eV. This record's values include no such further random structures.", "To scale any error here, 0.1 eV is 1.5% of this crystal's gap in HSE06. The tests and other runs of ours that the methods' notes cite mostly used earlier builds of the programs."], "on r²SCAN": ["Aligned by the mean electrostatic potential, HSE06's valence-band top lies 0.84 eV below r²SCAN's, and its conduction-band bottom 0.04 eV above r²SCAN's, whose gap is 5.66 eV with the supercell's settings. Unless it is said below, a deep level stays put while those edges move, so its depth changes by that edge's shift.", "With r²SCAN, VASP also relaxed the states that are stable or nearly so in a larger supercell, of 160 atoms whose images lie 12.6 Å apart, and corrected them likewise. That changed their energies by 0.00 eV at +1, 0.00 eV at 0 and −0.02 eV at −1. The results include those changes, while the structures and the relaxation that follows a capture are the first cell's. Any other charge takes the change of the nearest one that was repeated. Counting from the valence-band top, the first cell alone gave (+1/−1) at 4.83 eV.", "The level (+1/−1) takes more than one electron at once (negative U), and there the charge 0 lies 0.48 eV higher.", "At a charge of +1, it has 1 O at 0.96 Å. At a charge of −1, it has 4 Mg at 1.75 Å and 4 O at 2.10 Å.", "Of that relaxation, 0.51 eV is the correction for the cell's size, mostly for the ions' polarisation beyond it. The motion and its forces are only those within the cell. By the forces that set off that motion, the phonons' mean energy is 66 meV, and so the Huang–Rhys factor is 29. That makes the band 0.83 eV wide at half its height in the cold, and 0.90 eV at 300 K. The two states' parabolas cross 0.78 eV up, which is the classical barrier to capture without light. Any error in HSE06's gap passes into these energies. That isn't among the levels above, since the state at a charge of 0 misses being stable by 0.48 eV where it comes nearest. In that state, with one unpaired electron and 39% of the atoms' spin on one H, it has 4 Mg at 1.86 Å and 4 O at 1.93 Å. Stiff modes rule the phonons' mean energy, so the Huang–Rhys factor is a lower bound. The hole is taken from its band's edge, though by this method it first traps itself in this crystal, by 0.33 eV, which would lower the zero-phonon line by as much. In our tests of an earlier version of this method in GaN, emission peaks were 0.15 to 0.9 eV too low, or 4 to 26% of its gap.", "H₂ is taken as no richer than at 1000 K and 1 bar, and all else is at 0 K. With the Fermi level less than 0.66 eV above the valence-band top its energy is below zero, so it would form until it had pushed the Fermi level back.", "HSE06 often makes so wide a gap too narrow, by a few tenths of an eV or, in the widest, by over 2 eV, so levels may lie further from one edge or both than is given, and one just inside the true gap may be missed. The edges' error also passes into the formation energies of charged states, and of those with a shallow or localised carrier.", "The chemical potentials rest on energies at 0 K in r²SCAN, by our DFT code, of the elements, the host and any competing phases, each relaxed within its symmetry and searched for lower magnetic states in small cells. Those phases were picked from lists of known and predicted crystals by earlier calculations and learned potentials' estimates, so one may have been missed. Unmeasured cells that seem to be only the host with a little of the guest weren't counted."], "on HSE06": ["Our DFT code then relaxed the perfect cell and three of the defect's structures in HSE06, on the same lattice. The perfect cell's atoms hardly moved. The valence-band top is the perfect cell's highest level, moved by HSE06's step from its k-point to the true top, and the gap of 6.5 eV is HSE06's by our DFT code.", "At each structure's end our DFT code searched for a lower electronic state, with the net spin free. The atoms were held in that search, so it can miss a state that is lower only once they have moved. For the states that count it found none more than 0.03 eV lower.", "With r²SCAN, VASP also relaxed the states that are stable or nearly so in a larger supercell, of 160 atoms whose images lie 12.6 Å apart, and corrected them likewise. That changed their energies by 0.00 eV at +1, 0.00 eV at 0 and −0.02 eV at −1. HSE06 wasn't run in that cell, and its energies at those charges are given the same changes. Any other charge takes the change of the nearest one that was repeated.", "As the Fermi level rises through the gap, the defect's charge goes from +1 to −1. (+1/−1) lies 4.84 eV above the valence-band top and 1.70 eV below the conduction-band bottom. It takes more than one electron at once (negative U), and there the charge 0 lies 0.68 eV higher.", "Counting from the valence-band top, the study from r²SCAN's energies, in the same gap, has (+1/−1) at 4.82 eV.", "At a charge of +1, it has 1 O at 0.97 Å. At a charge of −1, it has 4 Mg at 1.77 Å and 4 O at 2.09 Å.", "The defect's own relaxation in HSE06 gained 0.00 eV at +1, 0.00 eV at 0 and 0.02 eV at −1.", "From H₂ gas at 1000 K and 1 bar, whatever else that would form, H⁺ costs −0.72 eV with the Fermi level at the valence-band top.", "HSE06 often makes so wide a gap too narrow, by a few tenths of an eV or, in the widest, by over 2 eV, so levels may lie further from one edge or both than is given, and one just inside the true gap may be missed."], "on DD-RSH-CAM": ["Our DFT code then relaxed the perfect cell and three of the defect's structures in DD-RSH-CAM, on the same lattice. The perfect cell's atoms hardly moved. The valence-band top is the perfect cell's highest level, moved by DD-RSH-CAM's step from its k-point to the true top, and the gap of 8.5 eV is DD-RSH-CAM's by our DFT code. DD-RSH-CAM's share of exact exchange falls from 100% at short range to 33% at long range, which is the inverse of the crystal's electronic permittivity, and is half way between at 0.3 Å.", "At each structure's end our DFT code searched for a lower electronic state, with the net spin free. The atoms were held in that search, so it can miss a state that is lower only once they have moved. For the states that count it found none more than 0.03 eV lower.", "With r²SCAN, VASP also relaxed the states that are stable or nearly so in a larger supercell, of 160 atoms whose images lie 12.6 Å apart, and corrected them likewise. That changed their energies by 0.00 eV at +1, 0.00 eV at 0 and −0.02 eV at −1. DD-RSH-CAM wasn't run in that cell, and its energies at those charges are given the same changes. Any other charge takes the change of the nearest one that was repeated.", "As the Fermi level rises through the gap, the defect's charge goes from +1 to −1. (+1/−1) lies 6.26 eV above the valence-band top and 2.27 eV below the conduction-band bottom. It takes more than one electron at once (negative U), and there the charge 0 lies 0.85 eV higher.", "Counting from the valence-band top, the study from r²SCAN's energies, in HSE06's gap of 6.5 eV, has (+1/−1) at 4.82 eV. That puts (+1/−1) 1.71 eV below HSE06's conduction-band bottom.", "At a charge of +1, it has 1 O at 0.95 Å. At a charge of −1, it has 4 Mg at 1.78 Å and 4 O at 2.10 Å.", "The defect's own relaxation in DD-RSH-CAM gained 0.01 eV at +1, 0.01 eV at 0 and 0.02 eV at −1.", "From H₂ gas at 1000 K and 1 bar, whatever else that would form, H⁺ costs −2.28 eV with the Fermi level at the valence-band top.", "In our tests on oxides of Zn, Cd or main-group metals, DD-RSH-CAM's gap was usually wider than the measured one, in nine of them by 0.7 eV on average. So this gap may be too wide, and levels may lie nearer one edge or both than is given."]}, "run_times": ["HSE06 single point, with a search for lower states, in our DFT code (78 atoms): 170 s on 8 vCPUs (AMD EPYC).", "HSE06 relaxation, with a search for lower states, in our DFT code (78 atoms): 84 s on 8 vCPUs (AMD EPYC).", "HSE06 band edges of the host in our DFT code (2 atoms): 5 s on 16 vCPUs (AMD EPYC).", "HSE06 relaxation, with a search for lower states, in our DFT code, 3 runs (79 atoms): 14 to 27 s each on one H200.", "DD-RSH-CAM single point, with a search for lower states, in our DFT code (78 atoms): 275 s on 8 vCPUs (AMD EPYC).", "DD-RSH-CAM relaxation, with a search for lower states, in our DFT code (78 atoms): 141 s on 8 vCPUs (AMD EPYC).", "DD-RSH-CAM band edges of the host in our DFT code (2 atoms): 6 s on 16 vCPUs (AMD EPYC).", "DD-RSH-CAM relaxation, with a search for lower states, in our DFT code, 2 runs (79 atoms): 29 to 35 s each on one H200.", "DD-RSH-CAM relaxation, with a search for lower states, in our DFT code (79 atoms): 27 s on one H100.", "HSE06 single point of a reference in our DFT code (2 atoms): 5 s on 8 vCPUs (AMD EPYC).", "DD-RSH-CAM single point of a reference in our DFT code (2 atoms): 10 s on 8 vCPUs (AMD EPYC).", "r²SCAN single point, with a search for lower states, in our DFT code, 3 runs (78 to 79 atoms): 33 to 38 s each on 8 vCPUs (AMD EPYC).", "r²SCAN single point of a reference in our DFT code (2 atoms): 4 s on 8 vCPUs (AMD EPYC)."]}